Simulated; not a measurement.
{"formula": "CsNbO3", "space_group": "P2_1/c", "property": "band gap", "method": {"name": "HSE06, without phonons or spin–orbit coupling, but for the values that name the coupling", "program": "dft"}, "notes": ["Coordinates of k are in the reciprocal axes of the conventional cell."], "structure": {"cell": {"a": 5.13, "b": 16.032, "c": 9.248, "beta": 93.16}, "sites": [["Cs", "4e", 0.0944, 0.2419, 0.2066], ["Cs", "4e", 0.3845, 0.6067, 0.0123], ["Nb", "4e", 0.0288, 0.5018, 0.3151], ["Nb", "4e", 0.4608, 0.6042, 0.5528], ["O", "4e", 0.108, 0.0442, 0.3504], ["O", "4e", 0.1712, 0.608, 0.6739], ["O", "4e", 0.2492, 0.0354, 0.0403], ["O", "4e", 0.2491, 0.5998, 0.3696], ["O", "4e", 0.3223, 0.0648, 0.766], ["O", "4e", 0.4392, 0.2109, 0.9563]], "relaxed_in": "r²SCAN", "starting_structure": "a measured one from the Crystallography Open Database"}, "values": {"band_gap_eV": 5.06, "gap_type": "indirect", "valence_top_at": "zone-boundary point k = (0, 0.5, 0.5)", "conduction_bottom_at": "Γ", "least_direct_gap_eV": 5.1, "least_direct_gap_at": "Γ", "band_gap_with_spin_orbit_eV": 5.05}, "ground_state": {"method": "r²SCAN", "program": "dft", "energy_above_hull_meV_per_atom": 0, "band_gap_eV": 4.0, "magnetic_order": "none"}, "notes_on_the_results": {"notes": ["The gap with spin–orbit coupling is HSE06's, less the 0.01 eV that the coupling takes from the gap in r²SCAN on this structure."], "on_the_method": {"known_error": "In our tests on 35 oxides of early transition metals to which it gave over 4 eV, HSE06's gap was always wider than the measured one, mostly an edge of absorption, by 1.0 eV on average."}}, "run_times": {"this_property": ["HSE06 single point with band energies (40 atoms, 8 k-points, bands at 4 k-points): 34 s on 32 vCPUs (AMD EPYC).", "r²SCAN+SOC single point with band energies (40 atoms, 12 k-points, with a search for the band edges over many further k-points): 45 s on 16 vCPUs (AMD EPYC).", "Together these used 30 vCPU-minutes.", "Of these, the runs added for a study of the band edges with spin–orbit coupling (methods run: r²SCAN+SOC) used 12 vCPU-minutes.", "A calculation may also rest on runs that weren't added for it."]}}